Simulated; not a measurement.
{"formula": "Ce2CuO2Se2", "space_group": "P4_2/nmc", "property": "magnetic ground state among collinear orders", "method": {"name": "r²SCAN", "program": "dft", "known_error": "On compounds of Ce, Yb and the actinides in our tests, it told rightly whether a magnet has a net moment or is an antiferromagnet in 29 of 41, and gave moments to 30 of 43 that have no magnetic order. Its competing phases and elements may have used any of our builds. Put on one zero, their energies agreed within 0.13 meV per atom in nine of ten, but about one magnetic run in fifty ended in another state."}, "notes": ["The moments are spins alone, and a site's is that within a sphere whose radius is about 0.4 of its atom's shortest bond.", "The polarisation is averaged over about 0.1 eV.", "r²SCAN leaves the 4f electron of trivalent Ce at the Fermi level, which can make an insulator a metal. A partly filled 4f shell has several states in r²SCAN, and a calculation can end in one that is up to 0.1 eV per atom above the lowest.", "r²SCAN can give a metal moments that are too large, or that the real one lacks, and can choose the wrong order.", "The moment on Ce is the spin alone, without the orbital moment, which opposes the spin and is usually larger."], "caution": "Some of these results are doubtful; see the notes after them.", "values": {"magnetic_order": "ferromagnetic", "kind_of_order_is_decided_in_this_method": false, "net_moment_μB_per_formula_unit": 1.0, "magnetisation_T": 0.09, "site_moments_μB": {"Ce": 0.56, "Cu": -0.06, "O": -0.03, "Se": -0.04}, "spin_polarisation_at_fermi_level_percent": 100, "whole_band_gap_of_the_insulating_spin_eV": 0.85, "list_of_orders": [{"order": "parallel spins", "energy_meV_per_magnetic_atom": 0}, {"order": "spins opposed in half of the Ce–Ce pairs at 3.75 Å, half at 3.93 Å and half at 6.46 Å", "energy_meV_per_magnetic_atom": 0.3}, {"order": "spins opposed in half of the Ce–Ce pairs at 3.75 Å, none at 3.93 Å and half at 6.46 Å", "energy_meV_per_magnetic_atom": 6.1}, {"order": "spins opposed in all of the Ce–Ce pairs at 3.75 Å, none at 3.93 Å and none at 6.46 Å", "energy_meV_per_magnetic_atom": 6.2}]}, "structure": {"origin_choice": 2, "cell": {"a": 3.93, "c": 16.699}, "sites": [["Ce", "4d", 0.25, 0.25, 0.0755], ["Cu", "2a", 0.75, 0.25, 0.75], ["O", "4c", 0.75, 0.25, 0.5018], ["Se", "4d", 0.25, 0.25, 0.3345]], "relaxed_in": "r²SCAN", "starting_structure": "a calculated one, made by putting other elements into a structure from the Materials Project or the Crystallography Open Database and relaxing it with the learned potential PET-OMat"}, "ground_state": {"method": "r²SCAN", "program": "dft", "energy_above_hull_meV_per_atom": 0}, "notes_on_the_results": {"notes": ["By their coarse meshes of k-points, the list's energies can be several meV off.", "The magnetic order is undecided, since an order that lay near or below parallel spins in rougher runs has no final run on this structure. The values are for the lowest that has one.", "This is the lowest state found from nine collinear starts. The list's distances and energies, per Ce, are from rougher runs with fewer k-points, on the structure to which parallel spins first relaxed. With the two compared states relaxed and with the full k-points, the best other state of short period lies 11.5 meV per Ce higher. An order that turns over less often, as with two layers up and two down, or unevenly, as with one spin in four, lies closer to parallel spins, at +6.9 meV per Ce with the full k-points, but isn't counted as the best other state. The list leaves out further states, from +6.9 up.", "Parallel spins gain 12.1 meV per Ce by a distortion that changes the crystal's symmetry, to which an opposed order led. Much of that gain may come from another filling of the f orbitals, and not from the atoms' moves.", "A distortion to a lower symmetry shifts atoms by up to 0.01 Å, which is averaged out in the structure that is given.", "Another order, which lay 0.3 meV per Ce above parallel spins in the rougher runs, has no final run on this state's structure. So their lead may be smaller.", "It is a half-metal, with its gap in the minority spin."]}}